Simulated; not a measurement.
{"formula": "Pb6Bi2Se2S7", "space_group": "R-3m", "property": "Bader charges", "method": {"name": "r²SCAN+rVV10, with Bader's analysis of the density", "program": "our DFT code", "known_error": "In our tests on over 100 crystals, our DFT code's and VASP's mean charges of an element differed by 0.01 e in the median, and by about 0.3 e at most, in perchlorates, where our DFT code's match a calculation with all the electrons."}, "notes": ["A Bader charge is not an oxidation state: in a salt it's usually smaller, and in an alloy it also counts how the atoms share the space.", "Our own script averages the atoms' charges, and gives any maximum of the density on a bond between two like atoms of a non-metal or metalloid to those atoms.", "The values leave out spin–orbit coupling.", "The remaining notes are on the crystal's structure and ground state.", "The ground state's two gaps alone don't show whether spin–orbit coupling has inverted the bands.", "Without spin–orbit coupling, the gap in r²SCAN+rVV10 of a compound of Pb, Bi or Po can be far wider than the real one, as it is in PbTe and Bi₂Te₃.", "With spin–orbit coupling a gap in r²SCAN+rVV10 is usually too narrow, unless the bands are inverted, so it needn't be nearer the real one than the gap without."], "structure": {"cell": {"a": 4.166, "c": 90.739}, "sites": [["Pb", "6c", 0, 0, 0.0572], ["Pb", "6c", 0, 0, 0.2378], ["Pb", "6c", 0, 0, 0.3524], ["Bi", "6c", 0, 0, 0.4676], ["Se", "6c", 0, 0, 0.1821], ["S", "3a", 0, 0, 0], ["S", "6c", 0, 0, 0.1144], ["S", "6c", 0, 0, 0.2952], ["S", "6c", 0, 0, 0.4096]], "relaxed_in": "r²SCAN+rVV10", "starting_structure": "a guess, made by putting other elements into another crystal's structure, and relaxing or resizing it with learned potentials"}, "values": {"mean_charges_e": {"Pb": 1.05, "Bi": 1.17, "Se": -0.67, "S": -1.05}, "mean_basin_volumes_Å3": {"Pb": 24.2, "Bi": 23.9, "Se": 33.7, "S": 27.7}}, "ground_state": {"method": "r²SCAN+rVV10", "program": "our DFT code", "energy_above_hull_meV_per_atom": 4, "magnetic_order": "none"}, "run_times": {"this_property": ["Our DFT code, r²SCAN+rVV10 single point with Bader charges (17 atoms, 100 k-points): 75 s on 4 vCPUs (Intel Xeon)."]}}